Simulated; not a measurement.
{"formula": "Rh7Bi4S4", "space_group": "C2/m", "property": "a calculation that gave no result", "of": {"calculation": "a search for hops corrected by DFT", "settings": {"ion": "S", "by": "interstitial", "directions": 3}}, "method": {"name": "a search for hops corrected by DFT, for the crystal as relaxed in r²SCAN", "program": "UPET 0.3.1, and the DFT code"}, "structure": {"cell": {"a": 11.505, "b": 7.973, "c": 7.903, "beta": 127.24}, "sites": [["Rh", "2a", 0, 0, 0], ["Rh", "4f", 0.25, 0.25, 0.5], ["Rh", "4h", 0, 0.1888, 0.5], ["Rh", "4i", 0.4763, 0, 0.1574], ["Bi", "4i", 0.247, 0, 0.7507], ["Bi", "4i", 0.3097, 0, 0.3061], ["S", "8j", 0.0063, 0.2125, 0.2124]], "relaxed_in": "r²SCAN", "starting_structure": "a calculated one from the Materials Cloud three-dimensional crystals database, as copied in the data set Massive Atomic Diversity"}, "ground_state": {"method": "r²SCAN", "program": "dft", "energy_above_hull_meV_per_atom": 8, "magnetic_order": "none"}, "notes_on_the_results": {"notes": ["No barrier is given for interstitial S in all three directions, since one candidate hop's saddle wasn't reached or wasn't sought, and the learned potential's rough energy halfway along it, 0.86 eV in this supercell, leaves open that this hop gives a lower path, once 0.13 eV is allowed for that energy's error. The search ran in the learned potential PET-MAD, in a supercell of 60 atoms that repeats every 11.2 Å, with the crystal's lattice held. The interstitial is neutral, since the crystal is a metal. As the potential relaxes it in this supercell, without DFT, the interstitial can rest in several forms. Form A is at (0.20, 0.50, 0.41), with 3 Rh at 2.21 to 2.31 Å and 2 Bi at 2.58 to 2.67 Å. Form B, which is 0.04 eV higher, is at (0.13, 0.42, 0.53), with 3 Rh at 2.28 to 2.37 Å, 1 Bi at 2.53 Å and 1 S at 2.72 Å (1 atom of Bi has moved 1.3 Å). Form C, which is 0.06 eV higher, is at (0.29, 0.12, 0.01), with 1 Rh at 2.27 Å and 2 Bi at 2.51 to 2.68 Å. Form D, which is 0.16 eV higher, is at (0.30, 0.25, 0.30), with 2 Rh at 2.23 Å and 2 Bi at 2.59 Å. Form F, which is 0.47 eV higher, is at (0.17, 0.03, 0.59), with 4 Rh at 2.28 to 2.66 Å and 1 Bi at 2.52 Å (1 atom of Bi has moved 1.6 Å). Form G, which is 0.57 eV higher, is at (0.86, 0.14, 0.04), with 1 Rh at 2.27 Å, 2 Bi at 2.83 Å and 1 S at 2.05 Å. Form E is 0.43 eV higher and H is 0.71 eV higher. In r²SCAN, form B is the lowest, and form A is 0.03 eV higher, form C is 0.14 eV higher and form D is 0.29 eV higher. Energies are counted from the interstitial's lowest form, and the potential's values, in the same supercell, are in brackets. Those values, all of the potential's other figures below and the lengths of the hops come from structures that the potential relaxed and DFT didn't. The potential's figures are counted from its own lowest form, which it puts 0.04 eV below the one that is lowest in r²SCAN. The interstitial's hops calculated in r²SCAN are one from form D to form F, of 1.91 Å, with its saddle at 0.61 eV (0.62); one from form C to form C, of 2.19 Å, at 0.76 eV (0.71); one from form C to form G, of 2.00 Å, at 0.76 eV (0.71); one from form B to form B, of 2.73 Å in the ac plane, at 0.79 eV (0.87); one from form D to form G, of 2.67 Å, at 0.94 eV (0.81). The potential's own energies, on structures that it relaxed and DFT didn't, give 0.87 eV in this supercell. Taken as they stand, DFT's give a path in all three directions at 0.94 eV. That figure is at best an upper limit, and doesn't count as a value. The path also needs 3 other kinds of hop, with lower saddles, which only the potential calculated. As the potential relaxes it, form F has equivalent places 0.5 Å apart, which the search counts as one. No saddle was sought for the step between them, so if the path needs that step, the barrier may be higher. In the supercell the potential has 0.62 eV for the saddle that limits its own easiest path, and on the same structures, with no atom moved, a second potential, PET-OMat, has 0.37 eV."]}, "run_times": {"this_calculation": ["The learned potential PET-MAD, relaxations and nudged elastic bands for an interstitial's hops, then single points of the smaller cell in PET-OMat (61 atoms, at least 24 paths, minima and saddles relaxed again with 301 atoms): 4.2 h on 16 vCPUs (AMD EPYC).", "The learned potential PET-MAD, finite-difference Hessian to precondition DFT's steps, 9 runs (61 atoms): 37 to 51 s each on 4 vCPUs, summing to 6.4 min.", "r²SCAN single point, 20 runs (61 atoms, 60 k-points): 86 s to 5.2 min each on 16 vCPUs (AMD EPYC), summing to 46 min.", "Together these used 81 vCPU-hours."]}}